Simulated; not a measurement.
{"formula": "Hg2P2Se6", "space_group": "C2/c", "property": "band gap", "method": {"name": "HSE06, without phonons or spin–orbit coupling, but for the values that name the coupling", "program": "dft", "known_error": "In our tests on 150 semiconductors to which it gave 1 to 4 eV, HSE06 missed the measured gap by 0.3 eV on average, and was up to about 1 eV too narrow in ionic ones."}, "notes": ["HSE06's band edges were sought on its k-mesh, at points where the ground state's bands lie at or near their edges, and where its own levels pointed to a narrower gap. So a place that symmetry doesn't fix is usually taken from those bands, and is only rough.", "The change that spin–orbit coupling makes to the gap is from HSE06 made self-consistent with it.", "Coordinates of k are in the reciprocal axes of the conventional cell."], "values": {"band_gap_eV": 1.9, "gap_type": "indirect, but nearly direct", "valence_top_at": "near k = (0.08, 0, 0.01)", "conduction_bottom_at": "near k = (0, 0.09, 0)", "least_direct_gap_eV": 1.92, "least_direct_gap_at": "Γ", "band_gap_with_spin_orbit_eV": 1.85, "least_direct_gap_with_spin_orbit_eV": 1.86}, "structure": {"cell": {"a": 6.572, "b": 11.445, "c": 13.691, "beta": 98.28}, "sites": [["Hg", "8f", 0.1765, 0.0918, 0.4393], ["P", "8f", 0.206, 0.2339, 0.9168], ["Se", "8f", 0.1188, 0.4186, 0.1227], ["Se", "8f", 0.1279, 0.1996, 0.6124], ["Se", "8f", 0.2142, 0.1096, 0.1583]], "relaxed_in": "r²SCAN+rVV10", "starting_structure": "a measured one from the Crystallography Open Database"}, "ground_state": {"method": "r²SCAN+rVV10", "program": "dft", "energy_above_hull_meV_per_atom": 0, "band_gap_eV": 1.41, "band_gap_with_spin_orbit_eV": 1.37, "magnetic_order": "none"}, "notes_on_the_results": {"notes": ["At their nearest, the two edges' k-points lie 0.09 Å⁻¹ apart."]}, "run_times": {"this_property": ["HSE06 single point with band energies (20 atoms, 30 k-points, bands at 7 k-points): 46 s on 32 vCPUs (AMD EPYC).", "HSE06 single point with band energies (20 atoms, 9 k-points, bands at 2 k-points): 19 s on 16 vCPUs (AMD EPYC).", "HSE06+SOC single point with band energies (20 atoms, 9 k-points, bands at 2 k-points): 96 s on 32 vCPUs (AMD EPYC).", "Together these used 81 vCPU-minutes."]}}